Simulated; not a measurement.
{"formula": "SnSiTe3", "space_group": "C2/m", "property": "Mössbauer parameters", "of": {"nucleus": "119Sn"}, "method": {"name": "r²SCAN+rVV10", "program": "dft", "known_error": "In our tests its isomer shifts missed 27 measured ones by 0.12 mm/s on average, and its splittings were typically a quarter off, and too large for tin(II)."}, "notes": ["The parameters are for atoms at rest. Velocities are for the γ ray of 23.87 keV. The splitting has the sign of eQVzz, for the excited level's tabulated quadrupole moment Q of −132 mb (Stone, IAEA, INDC(NDS)-0833, 2021).", "The isomer shift is against CaSnO₃ or SnO₂, from the density at the nucleus by a straight line that is fitted to the measured shifts of 27 sites. How well it ranks similar crystals hasn't been tested.", "Spin–orbit coupling is left out, which can move the gradients at and beside Sn and Te. In our tests it moved some heavy elements' by next to nothing, and Bi's in Bi₂Se₃ by over half.", "Where the asymmetry is near 1, the signs and Vzz's axis say little."], "caution": "The crystal's structure or ground state is in some doubt; see the notes after the results.", "structure": {"cell": {"a": 21.13, "b": 4.124, "c": 7.802, "beta": 96.01}, "sites": [["Sn", "4i", 0.2427, 0, 0.2176], ["Si", "4i", 0.4249, 0, 0.4742], ["Te", "4i", 0.1515, 0, 0.5551], ["Te", "4i", 0.3381, 0, 0.9496], ["Te", "4i", 0.4977, 0, 0.7503]], "relaxed_in": "r²SCAN+rVV10", "starting_structure": "a calculated one from the Alexandria database"}, "values": {"sites": {"Sn": {"isomer_shift_mm_per_s": 3.13, "quadrupole_splitting_mm_per_s": -0.97, "Vzz_1e21_V_per_m2": 10.4, "asymmetry": 0.92, "Vzz_axis": "towards a neighbouring Te"}}}, "ground_state": {"method": "r²SCAN+rVV10", "program": "dft", "energy_above_hull_meV_per_atom": 92, "magnetic_order": "none"}, "notes_on_the_results": {"notes": ["By Löwdin's projections, Sn's valence shell holds 1.80 s and 2.08 p electrons, of which the p orbital along the axis of Vzz holds 0.64 electrons, and the two across it 0.72 each on average. These counts move charge from anions to cations, so they compare only between sites with like neighbours, and to about 0.03 electron. In our tests an imbalance of under 0.2 electron followed the gradient poorly. In a few test crystals an s electron was worth about +3.6 mm/s of shift, and a p electron −0.4.", "The remaining notes are on the crystal's structure and ground state.", "The crystal lies 92 meV per atom above another structure of this formula, one from OQMD in space group P-31m.", "In r²SCAN+rVV10, a gap as narrow as this crystal's is often half the real one, or less."]}, "run_times": {"this_property": ["r²SCAN+rVV10 single point with electric field gradients (10 atoms, 135 k-points): 12 s on 16 vCPUs (AMD EPYC).", "r²SCAN+rVV10 single point (10 atoms, 135 k-points): 12 s on 16 vCPUs (AMD EPYC).", "Together these used 6.4 vCPU-minutes."]}}